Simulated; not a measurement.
{"material": "amorphous SiO₂/largely crystalline HfO₂ with an oxide layer of 50% Lu and 50% Mo", "family": "dipole layers between amorphous silica and largely crystalline hafnia", "design": {"dopant": "Lu", "codopant": "Mo", "share": 50}, "added_cations_1e14_per_cm2": {"Lu": 3.63, "Mo": 3.63}, "method": "Learned potentials made this structure. NEP89 quenched the two films, and PET-MAD relaxed them, and then, with every mass set to 25 u, melted the middle of the stack at 5000 K, held it at 3200 K for 4.5 ps, cooled it to 1400 K in 9 ps and then to 100 K, and relaxed it. r²SCAN at 500 eV (PAW, Γ point, dipole correction) then relaxed it for up to 12 steps, towards 0.12 eV/Å. Atoms tagged 0 stayed where the potentials put them, and those tagged 2 moved as one body. The undoped stacks' and crystalline oxides' values were calculated beforehand in the DFT code, with the same PAW files. A threshold shift is the vacuum step of a blank, which is the same stack with a layer of HfO₂, less this stack's.", "check_against_measurements": "This method missed its check: for six elements, differences between mean shifts were 0.32 V off, where 0.25 was allowed and predicting no change gives 0.44. That supports a large change's direction, and not its size. The other quantities are unchecked. No measured shift was compared for Lu. No measured shift was compared for Mo.", "limits": "There is no silicon channel, gate metal or fixed charge, and the layer was put at the interface by hand. The potentials have no explicit long-range electrostatics. PET-MAD's energies favour large dipoles more than r²SCAN's do, so it probably exaggerates differences between layers. The slab's free faces can set its gap. The melt's height is fixed by an assumed volume for each oxide, which the added thickness mostly repeats.", "note": "This is one small glass. Its step scatters from glass to glass by 0.6 to 1.2 V, depending on the layer, so only the mean of many is a prediction. A state's shares are as the DFT code divides it among the atoms, and another division would give other shares.", "zero_of_the_shifts": "The blank only adds HfO₂ to HfO₂, which should shift nothing, yet its vacuum step lies 0.26 ± 0.05 V from that of the stack with no layer, for an unknown cause. So the zero of these shifts is unsure by about that much, and those from the blank were mostly more negative than the measured ones. This layer's mean shift is negative from the blank and positive from the stack with no layer, so the calculation doesn't show which way it moves a threshold.", "threshold_shift_of_all_cells_V": {"mean": -0.122, "standard_error": 0.081, "cells": 127, "mean_from_the_stack_with_no_layer": 0.147}, "r2SCAN": {"vacuum_step_hafnia_less_silica_eV": -1.811, "slab_gap_eV": 2.363, "highest_filled_state_shares": {"O": 0.91, "Si": 0.0, "Hf": 0.03, "Mo": 0.01, "Lu": 0.05}, "lowest_empty_state_shares": {"O": 0.39, "Si": 0.01, "Hf": 0.01, "Mo": 0.58, "Lu": 0.01}, "threshold_shift_V": 0.582, "largest_force_left_eV_per_angstrom": 0.083, "dopants": {"Lu": {"effective_coordination_number": 5.71, "oxygen_bond_angstrom": 2.214, "share_of_its_oxygens_on_Si": 0.14, "share_of_its_oxygens_on_Hf": 0.86}, "Mo": {"effective_coordination_number": 4.08, "oxygen_bond_angstrom": 1.8, "share_of_its_oxygens_on_Si": 0.11, "share_of_its_oxygens_on_Hf": 0.61}}, "Si_O_Si_bridges": 46, "oxygens_on_one_Si": 4, "O_O_bonds": 0}, "structure_from_the_learned_potentials": {"cell_angstrom": [10.5, 10.5, 30.0], "elements": "O Si O O Si Si O O O O O Si O Si O Si O O Si O O O O Si Si O Si O Si O Si O O O Si Si O O Si O O O Si O Si O Si Si Si O O O Si Si O O O Si O O O O O O O Si O O O O O O O O O Hf Hf O O O O O O O O Hf O O O O O O O Hf O O O O O O Hf Hf O O O O Hf O Hf Hf O O O Hf Hf O O O O Hf O O O Hf O Hf O O O Hf Hf Hf O Hf O Hf O Hf Hf Hf Hf O O Hf Mo O O Lu O O Lu Mo O O Mo O O O O Lu O Lu O O O O Mo O O O", "tags": "10000011001001100010110110111100101010111001000100110000111000100000101021221112222212211222121221111221111112211112122111212222222222111122111111111111111111111111111111", "positions_angstrom": [[8.338, 9.511, 9.736], [5.124, 1.172, 6.334], [5.323, 3.706, 8.672], [8.865, 1.651, 6.037], [7.66, 2.62, 6.556], [10.136, 1.412, 7.007], [0.025, 0.613, 12.416], [3.994, 0.426, 10.469], [8.237, 4.099, 6.304], [4.528, 6.225, 8.678], [0.092, 8.465, 12.329], [8.641, 9.618, 8.164], [7.549, 8.554, 5.313], [3.99, 2.27, 13.431], [4.88, 2.865, 14.638], [0.167, 6.698, 8.698], [8.772, 8.165, 7.462], [3.753, 8.69, 9.139], [2.934, 10.045, 9.598], [9.89, 0.076, 7.886], [9.919, 4.276, 10.231], [5.071, 1.172, 12.804], [0.75, 8.021, 7.902], [9.634, 7.379, 11.637], [0.972, 9.822, 12.202], [2.434, 0.303, 8.198], [7.222, 8.781, 10.667], [8.093, 7.887, 11.68], [2.363, 3.652, 11.073], [3.285, 4.418, 10.033], [5.025, 7.752, 8.723], [9.002, 6.321, 5.494], [6.142, 1.81, 10.405], [10.246, 2.674, 8.036], [9.352, 1.717, 12.126], [6.013, 2.256, 8.869], [3.41, 3.056, 12.161], [3.163, 4.462, 7.275], [10.351, 2.8, 9.673], [1.408, 4.683, 11.865], [6.282, 9.848, 11.432], [3.552, 1.296, 5.954], [1.809, 5.321, 6.973], [1.889, 9.807, 13.572], [9.44, 5.14, 6.522], [1.423, 5.681, 8.526], [2.34, 0.419, 6.588], [10.288, 4.546, 11.815], [8.935, 7.883, 5.854], [7.305, 10.165, 7.44], [1.75, 9.796, 10.73], [9.852, 3.219, 12.63], [4.047, 4.688, 8.667], [1.264, 8.144, 6.353], [5.156, 1.198, 7.972], [0.493, 4.634, 6.252], [6.234, 7.864, 9.783], [5.377, 0.667, 11.266], [9.372, 1.774, 10.466], [9.471, 5.82, 8.0], [0.996, 1.225, 6.182], [10.416, 8.448, 5.449], [9.625, 5.917, 12.336], [2.024, 6.709, 6.106], [6.22, 2.295, 5.844], [6.49, 9.203, 6.391], [7.465, 2.416, 8.16], [5.609, 8.139, 7.247], [10.214, 7.182, 10.137], [2.268, 9.375, 6.066], [1.407, 2.602, 10.237], [5.518, 10.246, 5.657], [4.453, 4.934, 24.637], [0.435, 3.192, 15.722], [6.938, 10.182, 22.87], [8.412, 3.183, 24.257], [9.284, 6.604, 20.667], [3.206, 8.723, 20.264], [8.099, 6.524, 18.798], [1.688, 3.18, 22.871], [4.455, 8.432, 24.634], [6.935, 3.184, 22.874], [9.66, 3.191, 22.669], [4.456, 1.433, 24.634], [8.983, 1.22, 17.378], [5.823, 4.934, 23.164], [4.413, 10.185, 22.677], [3.025, 4.851, 20.807], [8.07, 3.497, 18.561], [1.688, 6.68, 22.873], [2.013, 1.428, 24.684], [9.708, 1.435, 24.623], [7.835, 3.21, 15.548], [0.574, 4.93, 23.156], [2.933, 3.474, 18.636], [7.267, 8.434, 24.685], [2.012, 4.927, 24.686], [6.911, 7.214, 16.514], [8.195, 4.85, 20.743], [5.554, 1.503, 21.071], [9.223, 3.177, 16.884], [0.577, 8.429, 23.154], [4.409, 6.685, 22.679], [0.773, 10.221, 19.105], [5.611, 8.367, 21.005], [8.333, 1.435, 20.266], [6.711, 4.888, 19.272], [3.236, 1.265, 20.091], [4.38, 2.957, 16.915], [0.578, 1.429, 23.153], [7.268, 1.432, 24.684], [8.548, 9.091, 17.972], [5.914, 10.061, 19.027], [6.844, 8.26, 19.216], [4.169, 3.108, 20.518], [2.013, 8.431, 24.685], [8.257, 8.4, 20.592], [6.937, 6.682, 22.875], [1.69, 10.18, 22.868], [9.443, 3.099, 20.496], [6.566, 5.621, 14.298], [0.303, 4.887, 21.002], [9.706, 4.935, 24.63], [4.128, 6.704, 20.527], [9.708, 8.431, 24.625], [8.414, 6.681, 24.258], [4.408, 3.188, 22.679], [9.66, 6.684, 22.669], [7.266, 4.932, 24.687], [3.158, 3.179, 24.263], [8.414, 10.181, 24.255], [5.825, 1.432, 23.163], [9.664, 10.183, 22.669], [3.16, 10.179, 24.26], [2.687, 6.621, 19.066], [1.577, 4.939, 19.348], [0.354, 1.627, 21.004], [1.439, 8.324, 19.26], [3.16, 6.679, 24.263], [5.826, 8.433, 23.162], [4.545, 10.249, 20.569], [5.53, 4.879, 20.953], [0.351, 8.315, 21.015], [9.662, 7.022, 17.351], [7.027, 5.58, 15.912], [2.723, 1.502, 16.738], [7.887, 10.413, 15.405], [6.783, 1.702, 14.597], [8.91, 5.362, 16.353], [7.988, 1.416, 12.871], [9.65, 10.264, 20.523], [1.452, 4.698, 15.691], [5.861, 4.678, 17.02], [5.457, 3.143, 18.937], [2.155, 0.227, 15.259], [3.197, 9.559, 15.84], [3.183, 4.382, 15.883], [5.796, 1.617, 16.747], [0.194, 3.308, 18.807], [6.934, 1.486, 18.606], [9.37, 8.286, 15.646], [1.618, 1.6, 18.736], [0.695, 8.268, 17.398], [0.103, 6.603, 19.179], [0.878, 5.513, 17.202], [2.684, 1.628, 14.136], [9.196, 9.894, 16.389], [0.377, 0.131, 15.809], [5.556, 6.659, 19.088], [1.143, 5.727, 14.398]]}, "structure_after_r2SCAN": {"cell_angstrom": [10.5, 10.5, 30.0], "elements": "O Si O O Si Si O O O O O Si O Si O Si O O Si O O O O Si Si O Si O Si O Si O O O Si Si O O Si O O O Si O Si O Si Si Si O O O Si Si O O O Si O O O O O O O Si O O O O O O O O O Hf Hf O O O O O O O O Hf O O O O O O O Hf O O O O O O Hf Hf O O O O Hf O Hf Hf O O O Hf Hf O O O O Hf O O O Hf O Hf O O O Hf Hf Hf O Hf O Hf O Hf Hf Hf Hf O O Hf Mo O O Lu O O Lu Mo O O Mo O O O O Lu O Lu O O O O Mo O O O", "tags": "10000011001001100010110110111100101010111001000100110000111000100000101021221112222212211222121221111221111112211112122111212222222222111122111111111111111111111111111111", "positions_angstrom": [[8.359, 9.475, 9.738], [5.124, 1.172, 6.334], [5.323, 3.706, 8.672], [8.865, 1.651, 6.037], [7.66, 2.62, 6.556], [10.136, 1.412, 7.007], [0.132, 0.59, 12.412], [3.962, 0.412, 10.442], [8.237, 4.099, 6.304], [4.528, 6.225, 8.678], [0.037, 8.452, 12.295], [8.641, 9.618, 8.164], [7.549, 8.554, 5.313], [3.983, 2.115, 13.358], [4.949, 2.653, 14.533], [0.167, 6.698, 8.698], [8.772, 8.165, 7.462], [3.753, 8.69, 9.139], [2.917, 10.025, 9.566], [9.89, 0.076, 7.886], [9.918, 4.231, 10.231], [5.075, 1.029, 12.73], [0.75, 8.021, 7.902], [9.611, 7.326, 11.632], [0.984, 9.751, 12.118], [2.434, 0.303, 8.198], [7.239, 8.72, 10.636], [8.064, 7.813, 11.671], [2.385, 3.61, 11.045], [3.308, 4.415, 10.042], [5.025, 7.752, 8.723], [9.002, 6.321, 5.494], [6.145, 1.77, 10.391], [10.246, 2.674, 8.036], [9.428, 1.648, 12.08], [6.013, 2.256, 8.869], [3.411, 2.969, 12.132], [3.163, 4.462, 7.275], [10.38, 2.775, 9.658], [1.419, 4.634, 11.822], [6.271, 9.78, 11.366], [3.552, 1.296, 5.954], [1.809, 5.321, 6.973], [1.996, 9.606, 13.404], [9.44, 5.14, 6.522], [1.423, 5.681, 8.526], [2.34, 0.419, 6.588], [10.3, 4.498, 11.809], [8.935, 7.883, 5.854], [7.305, 10.165, 7.44], [1.711, 9.735, 10.642], [9.872, 3.156, 12.612], [4.047, 4.688, 8.667], [1.264, 8.144, 6.353], [5.156, 1.198, 7.972], [0.493, 4.634, 6.252], [6.258, 7.814, 9.748], [5.374, 0.591, 11.182], [9.441, 1.706, 10.433], [9.471, 5.82, 8.0], [0.996, 1.225, 6.182], [10.416, 8.448, 5.449], [9.629, 5.867, 12.329], [2.024, 6.709, 6.106], [6.22, 2.295, 5.844], [6.49, 9.203, 6.391], [7.465, 2.416, 8.16], [5.609, 8.139, 7.247], [10.202, 7.15, 10.138], [2.268, 9.375, 6.066], [1.441, 2.574, 10.189], [5.518, 10.246, 5.657], [4.496, 4.55, 24.306], [0.525, 2.68, 15.565], [6.981, 9.799, 22.538], [8.456, 2.8, 23.925], [9.304, 6.23, 20.335], [3.217, 8.359, 19.887], [8.055, 6.149, 18.509], [1.731, 2.796, 22.539], [4.498, 8.048, 24.302], [6.978, 2.801, 22.542], [9.703, 2.808, 22.338], [4.499, 1.049, 24.303], [8.904, 0.756, 17.158], [5.866, 4.55, 22.833], [4.456, 9.802, 22.346], [3.056, 4.504, 20.524], [8.085, 3.082, 18.327], [1.731, 6.296, 22.542], [2.056, 1.044, 24.353], [9.751, 1.052, 24.291], [7.88, 2.874, 15.354], [0.617, 4.547, 22.824], [2.943, 3.094, 18.402], [7.31, 8.051, 24.354], [2.055, 4.544, 24.354], [7.54, 6.493, 15.943], [8.212, 4.484, 20.444], [5.61, 1.123, 20.71], [9.358, 2.673, 16.739], [0.62, 8.046, 22.822], [4.452, 6.302, 22.347], [0.789, 9.819, 18.765], [5.627, 7.988, 20.698], [8.362, 1.043, 20.022], [6.733, 4.535, 18.943], [3.254, 0.899, 19.86], [4.417, 2.634, 16.673], [0.621, 1.046, 22.821], [7.311, 1.049, 24.352], [8.422, 8.598, 17.518], [5.901, 9.672, 18.713], [6.842, 7.892, 18.932], [4.19, 2.761, 20.219], [2.056, 8.048, 24.353], [8.294, 8.054, 20.253], [6.98, 6.299, 22.543], [1.733, 9.797, 22.536], [9.43, 2.73, 20.205], [6.729, 4.9, 13.877], [0.318, 4.509, 20.686], [9.749, 4.552, 24.298], [4.137, 6.349, 20.203], [9.751, 8.048, 24.294], [8.457, 6.298, 23.926], [4.451, 2.805, 22.348], [9.703, 6.301, 22.337], [7.309, 4.549, 24.356], [3.201, 2.796, 23.932], [8.457, 9.798, 23.923], [5.868, 1.049, 22.831], [9.706, 9.8, 22.337], [3.203, 9.796, 23.929], [2.683, 6.243, 18.777], [1.595, 4.563, 19.052], [0.406, 1.253, 20.657], [1.406, 7.895, 18.873], [3.203, 6.296, 23.932], [5.869, 8.05, 22.831], [4.539, 9.862, 20.252], [5.566, 4.518, 20.628], [0.384, 7.901, 20.667], [9.514, 6.603, 16.945], [7.256, 4.796, 15.467], [2.816, 1.138, 16.572], [7.929, 10.062, 15.035], [6.763, 1.336, 14.406], [9.197, 4.733, 16.173], [8.048, 1.273, 12.753], [9.689, 9.882, 20.2], [1.455, 4.262, 15.479], [5.954, 4.323, 16.697], [5.459, 2.81, 18.628], [2.19, -0.074, 15.121], [3.176, 9.2, 15.69], [3.201, 4.005, 15.594], [5.821, 1.253, 16.505], [0.182, 2.896, 18.499], [6.904, 1.105, 18.402], [9.466, 7.966, 15.194], [1.638, 1.204, 18.539], [0.561, 7.867, 17.063], [0.051, 6.184, 18.804], [1.107, 5.09, 17.002], [2.723, 1.406, 14.037], [9.204, 9.472, 16.04], [0.412, -0.187, 15.628], [5.537, 6.307, 18.746], [1.039, 5.354, 14.264]]}, "run_times": ["melt and quench of 2 cells with the learned potential PET-MAD, 64 runs (170 atoms): 2,502 to 6,261 s each on 4 vCPUs (AMD EPYC, Intel Xeon).", "r²SCAN relaxation, 128 runs (170 atoms): 121 to 1,230 s each on 16 vCPUs (AMD EPYC, Intel Xeon).", "HSE06 single point, 4 runs (170 atoms): 420 to 879 s each on 16 vCPUs (AMD EPYC)."]}